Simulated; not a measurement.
{"formula": "Na4Ge2Se5", "space_group": "P-1", "property": "surface energy and band edges", "of": {"face": "(1 2 3)", "termination": "0.5 Se (out of Na4Se5), with Ge at 2.26 Å, Na4Se4.5 (out of Na4Se5) at 2.86 Å and Ge at 3.45 Å beneath it as cut"}, "method": {"name": "r²SCAN+rVV10 on a slab, with HSE06 for the band edges that are marked so", "program": "dft", "known_error": "In our tests on ten faces, ionisation energies were on average 0.4 eV off in HSE06 and 0.8 in r²SCAN, and up to 1.1 and 1.7 too low (MgO), and seven faces' affinities 0.3 and 0.4 eV off on average, and up to 0.9 and 1.2; the surface energy is untested."}, "notes": ["The band edges are the crystal's own, and leave out the face's states in the gap.", "The cut isn't flat, but goes round some atoms.", "The cut breaks 14.3 Na–Se (2.92 to 3.15 Å) and 1.1 Ge–Se (2.46 Å) bonds per nm², for the two new faces together.", "The slab is bare and stoichiometric. A learned potential (PET-OMat) chose its cut and starting positions, from which r²SCAN+rVV10 relaxed it, with its middle held. A reconstruction may have been missed.", "The remaining notes are on the crystal's structure and ground state.", "The gap in r²SCAN+rVV10 is typically 20 to 30% too narrow, by our tests."], "caution": "Some of these results are doubtful; see the notes after them.", "structure": {"cell": {"a": 7.017, "b": 8.034, "c": 10.609, "alpha": 73.48, "beta": 70.9, "gamma": 81.74}, "sites": [["Na", "1a", 0, 0, 0], ["Na", "1h", 0.5, 0.5, 0.5], ["Na", "2i", 0.0858, 0.4803, 0.3148], ["Na", "2i", 0.2045, 0.9998, 0.5923], ["Na", "2i", 0.2728, 0.493, 0.8967], ["Ge", "2i", 0.382, 0.1577, 0.1671], ["Ge", "2i", 0.4258, 0.8428, 0.2299], ["Se", "2i", 0.057, 0.245, 0.1539], ["Se", "2i", 0.1623, 0.7485, 0.43], ["Se", "2i", 0.2558, 0.2463, 0.7451], ["Se", "2i", 0.3555, 0.742, 0.0521], ["Se", "2i", 0.4609, 0.2541, 0.33]], "relaxed_in": "r²SCAN+rVV10", "starting_structure": "a calculated one from the Materials Project", "slab": {"atoms": 132, "thickness_A": 17.9, "surface_cell": {"a": 12.06, "b": 15.14, "gamma": 95.5}}}, "values": {"surface_energy_J_per_m2": 0.47, "ionisation_energy_eV": 5.87, "electron_affinity_eV": 3.66, "ionisation_energy_hse06_eV": 6.15, "electron_affinity_hse06_eV": 3.45, "gap_at_face_eV": 1.47, "filled_surface_states_above_valence_top_eV": 0.75, "tensile_surface_stress_averaged_over_directions_N_per_m": 0.3, "outer_atoms_move_out_from_slab_middle_A": {"Se": 0.17}}, "ground_state": {"method": "r²SCAN+rVV10", "program": "dft", "energy_above_hull_meV_per_atom": 0, "magnetic_order": "none"}, "notes_on_the_results": {"notes": ["Another cut of this face, which the learned potential puts about as low or lower, wasn't calculated to the end or failed a check."]}, "run_times": {"this_property": ["The learned potential PET-OMat, first guess at the structure, which DFT may not use (22 atoms): 8 s on 4 vCPUs (AMD EPYC).", "The learned potential PET-OMat, screening and relaxations of candidate slabs, 4 runs: from 88 s (at most 128 atoms, 1 face) to 12 min (at most 128 atoms, 18 faces) on 16 vCPUs, summing to 19 min.", "r²SCAN+rVV10 single point, 19 runs: from 6 s (22 atoms, 24 k-points) to 3.6 min (66 atoms, 42 k-points, cell with vacuum) on 16 vCPUs, summing to 28 min.", "r²SCAN+rVV10 relaxation in a fixed cell, 8 runs (cell with vacuum): from 70 s (132 atoms, 2 k-points, 6 steps) to 6.8 min (132 atoms, 4 k-points, 7 steps) on 16 vCPUs, summing to 25 min.", "r²SCAN+rVV10 single point with band energies, 6 runs: from 13 s (22 atoms, 24 k-points, bands at 1 k-point) to 12 min (132 atoms, 6 k-points, bands at 14 k-points, cell with vacuum) on 16 vCPUs, summing to 28 min.", "HSE06 single point with band energies (22 atoms, 24 k-points, bands at 6 k-points): 38 s on 32 vCPUs (Intel Xeon).", "HSE06 single point, 3 runs (88 atoms, cell with vacuum): from 1.9 min (1 k-point) to 9.1 min (2 k-points) on 16 vCPUs, summing to 14 min.", "Together these used 31 vCPU-hours.", "These runs were for 5 cuts of its faces together."]}}